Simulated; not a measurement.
{"property": "energy of a planar fault", "host": "GaAs", "host_structure": "zinc-blende", "fault": "extrinsic stacking fault on (1 1 1)", "series": ["The extrinsic stacking fault on (1 1 1) in zinc-blende crystals", "Planar faults in zinc-blende GaAs"], "definition": "The energy is the excess over the perfect crystal, for each unit of the fault's area.", "method": "r²SCAN, with plane waves and PAW, in a periodic cell of 32 atoms with no vacuum, and one fault in its 52 Å. The stacking defines the structure, so none was searched for. The atoms and the cell relaxed along the normal, keeping the threefold symmetry. The plane waves faded out smoothly about a cutoff of 390 eV, with Gaussian smearing of 0.01 eV, and energies are taken to zero width. It was relaxed on 7×7×1 k-points, and its energy is on 12×12×1. The DFT code's search for lower electronic states ran on each final structure, and included magnetic ones. HSE06, PBEsol and LDA repeated it as single points on r²SCAN's structures, at 300, 300 and 300 eV. The structures were scaled by 0.999 for PBEsol and 0.989 for LDA, which brings the pure host to that functional's own volume. HSE06 took the coarser mesh, and its energies add r²SCAN's change from that to the finer one. TASK gave band edges alone. There is no spin–orbit coupling, and no vibration or temperature. Neighbours are listed out to 2.99 Å, or to 1.22 times the nearest one's distance if that is more.", "known_errors": "Against measured intrinsic, I2 and single Shockley faults in 20 semiconductors, the median error was 10% (6 mJ/m²) in r²SCAN, 11% in HSE06, 18% in PBEsol and 29% in LDA. r²SCAN missed by a factor of 1.7 to 4.6 in ZnO, where it was low, and in GaN, InN, BeO, ZnS and ZnSe, where it was high. Other stackings' energies weren't checked. Cells half as long again moved 14 faults' energies by 1.2 mJ/m² (0.5%) on average, and at most by 9 (2.5%).", "fault_energy_mJ_per_m2": {"r2SCAN": 50.9, "HSE06": 43.4, "PBEsol": 46.2, "LDA": 48.5}, "agreement": "The methods agree on the sign. They span 7.5, or 16% of their mean size.", "band_edges": {"about": "These are one-electron levels of the repeated cell, with no exciton. Each shift is from the perfect crystal's edge, aligned by the atoms' potentials midway between faults, and a narrowing over the gap means that the bands overlap. r²SCAN looked for the edges at the crystal's valleys and along lines of the plane's zone, and the other functionals took its best k-points, which are in the cell's first two reciprocal vectors. A share is a level's within 6 Å of a fault's middle, where 25% of the atoms lie. A level that the fault binds weakly or repels depends on the faults' spacing, and on the field that their steps of potential leave between them. A shift away from the gap comes from the repetition, and a lone fault has none. Against 12 measured falls of an exciton's energy at stacking faults, HSE06's narrowing had a median error of 23% (0.03 eV). It was within 15% for six of seven faults in 4H-SiC and 78% too large for the (4,1) fault, and 31 to 52% too small in GaN, ZnO and GaAs. Other boundaries' levels weren't checked. Cells half as long again moved five narrowings by 0.02 eV (14%) on average, and more than doubled 3C-SiC's, which is polar.", "HSE06": {"perfect_gap_eV": 1.354, "narrowing_eV": 0.007, "last_filled_level": {"shift_eV": 0.018, "share_near_a_fault": 0.5, "k_in_the_plane": [0.0, 0.0]}, "first_empty_level": {"shift_eV": 0.011, "share_near_a_fault": 0.22, "k_in_the_plane": [0.0, 0.0]}}, "r2SCAN": {"perfect_gap_eV": 0.958, "narrowing_eV": 0.009, "last_filled_level": {"shift_eV": 0.02, "share_near_a_fault": 0.49, "k_in_the_plane": [0.0, 0.0]}, "first_empty_level": {"shift_eV": 0.011, "share_near_a_fault": 0.22, "k_in_the_plane": [0.0, 0.0]}}, "TASK": {"perfect_gap_eV": 1.666, "narrowing_eV": 0.006, "last_filled_level": {"shift_eV": 0.017, "share_near_a_fault": 0.46, "k_in_the_plane": [0.0, 0.0]}, "first_empty_level": {"shift_eV": 0.011, "share_near_a_fault": 0.21, "k_in_the_plane": [0.0, 0.0]}}, "agreement_on_the_narrowing": "Every method is within 0.01 of zero."}, "rise_in_an_electron's_potential_energy_across_the_fault_towards_the_cation_face_eV": {"r2SCAN": -0.001, "HSE06": 0.004, "PBEsol": -0.003, "LDA": -0.007}, "at_the_fault_r2SCAN": {"energy_for_each_cell_of_the_plane_meV": 44.2, "area_of_that_cell_ang2": 13.91, "on_the_coarser_mesh_mJ_per_m2": 50.5, "expansion_along_the_normal_ang": 0.031, "before_relaxing_mJ_per_m2": 52.8, "layers_by_cubic_or_hexagonal_stacking": "ccccccchchcccccc", "nearest_inequivalent_atoms": [{"element": "As", "height_ang": -5.34, "stacking": "cubic", "neighbours_ang": "4 Ga at 2.455", "bader_charge_e": -0.77}, {"element": "Ga", "height_ang": -4.51, "stacking": "hexagonal", "neighbours_ang": "3 As at 2.456, 1 As at 2.467", "bader_charge_e": 0.77}, {"element": "As", "height_ang": -2.05, "stacking": "hexagonal", "neighbours_ang": "3 Ga at 2.455, 1 Ga at 2.467", "bader_charge_e": -0.77}, {"element": "Ga", "height_ang": -1.23, "stacking": "cubic", "neighbours_ang": "4 As at 2.454", "bader_charge_e": 0.78}, {"element": "As", "height_ang": 1.22, "stacking": "cubic", "neighbours_ang": "1 Ga at 2.451, 3 Ga at 2.456", "bader_charge_e": -0.77}, {"element": "Ga", "height_ang": 2.05, "stacking": "hexagonal", "neighbours_ang": "3 As at 2.456, 1 As at 2.467", "bader_charge_e": 0.77}, {"element": "As", "height_ang": 4.51, "stacking": "hexagonal", "neighbours_ang": "3 Ga at 2.455, 1 Ga at 2.467", "bader_charge_e": -0.77}, {"element": "Ga", "height_ang": 5.33, "stacking": "cubic", "neighbours_ang": "4 As at 2.454", "bader_charge_e": 0.77}]}, "perfect_crystal_r2SCAN": {"space_group": "F-43m (216)", "unstrained_cell_to_which_the_indices_refer": {"a_ang": 5.668, "b_ang": 5.668, "c_ang": 5.668, "alpha": 90.0, "beta": 90.0, "gamma": 90.0}, "bulk_modulus_at_fixed_shape_and_sites_GPa": 72, "unstrained_gap_eV": 0.96, "atoms": [{"element": "As", "neighbours_ang": "4 Ga at 2.454", "bader_charge_e": -0.77}, {"element": "Ga", "neighbours_ang": "4 As at 2.454", "bader_charge_e": 0.77}]}, "structure_r2SCAN": {"space_group": "P3m1 (156)", "cell_ang": [[4.008, 0.0, 0.0], [2.004, 3.471, 0.0], [0.0, 0.0, 52.39]], "atoms_ang": ["Ga 0.000 0.000 -0.015", "As 0.000 0.000 2.440", "Ga 4.008 2.314 3.257", "As 4.008 2.314 5.712", "Ga 2.004 1.157 6.530", "As 2.004 1.157 8.984", "Ga 0.000 0.000 9.802", "As 0.000 0.000 12.256", "Ga 4.008 2.314 13.074", "As 4.008 2.314 15.528", "Ga 2.004 1.157 16.346", "As 2.004 1.157 18.801", "Ga 0.000 0.000 19.618", "As 0.000 0.000 22.071", "Ga 4.008 2.314 22.895", "As 4.008 2.314 25.362", "Ga 0.000 0.000 26.182", "As 0.000 0.000 28.633", "Ga 2.004 1.157 29.457", "As 2.004 1.157 31.924", "Ga 0.000 0.000 32.744", "As 0.000 0.000 35.197", "Ga 4.008 2.314 36.014", "As 4.008 2.314 38.469", "Ga 2.004 1.157 39.286", "As 2.004 1.157 41.741", "Ga 0.000 0.000 42.558", "As 0.000 0.000 45.013", "Ga 4.008 2.314 45.831", "As 4.008 2.314 48.285", "Ga 2.004 1.157 49.103", "As 2.004 1.157 51.557"]}, "run_times": ["r²SCAN relaxation of the perfect crystal, in the DFT code (2 atoms): 9 s on 8 vCPUs (AMD EPYC).", "r²SCAN relaxation of a fault, with single points of it and of the perfect crystal, in the DFT code (32 atoms): 169 s on 16 vCPUs (AMD EPYC).", "HSE06 single points on r²SCAN's structures, in the DFT code (32 atoms): 23 s on one H200.", "PBEsol search for the perfect crystal's volume, in the DFT code (2 atoms): 3 s on 8 vCPUs (AMD EPYC).", "PBEsol single points on r²SCAN's structures, in the DFT code (32 atoms): 121 s on 16 vCPUs (AMD EPYC).", "LDA search for the perfect crystal's volume, in the DFT code (2 atoms): 4 s on 8 vCPUs (AMD EPYC).", "LDA single points on r²SCAN's structures, in the DFT code (32 atoms): 115 s on 16 vCPUs (AMD EPYC).", "TASK single points on r²SCAN's structures, in the DFT code (32 atoms): 205 s on 16 vCPUs (AMD EPYC)."]}